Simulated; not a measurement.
{"material": "amorphous SiO₂/largely crystalline HfO₂ with an oxide layer of 50% Dy and 50% Po", "family": "dipole layers between amorphous silica and largely crystalline hafnia", "design": {"dopant": "Dy", "codopant": "Po", "share": 50}, "added_cations_1e14_per_cm2": {"Dy": 3.63, "Po": 3.63}, "method": "Learned potentials made this structure. NEP89 quenched the two films, and PET-MAD relaxed them, and then, with every mass set to 25 u, melted the middle of the stack at 5000 K, held it at 3200 K for 4.5 ps, cooled it to 1400 K in 9 ps and then to 100 K, and relaxed it. r²SCAN in our DFT code at 500 eV (PAW, Γ point, dipole correction) then relaxed it for up to 12 steps, towards 0.12 eV/Å. Atoms tagged 0 stayed where the potentials put them, and those tagged 2 moved as one body. The undoped stacks' and crystalline oxides' values were calculated beforehand in our DFT code, with the same PAW files. A threshold shift is the vacuum step of a blank, which is the same stack with a layer of HfO₂, less this stack's. The learned potential is poor for open 4f shells, so it melted Y in place of Dy, and only the DFT relaxation tells the two apart. There Dy is trivalent, with its 4f electrons held in the core, so their levels are left out of the gap.", "check_against_measurements": "This method missed its check: for six elements, differences between mean shifts were 0.32 V off, where 0.25 was allowed and predicting no change gives 0.44. That supports a large change's direction, and not its size. The other quantities are unchecked. Measured with Dy alone, in other stacks: about −0.25 V from a 1 nm cap, of which an unknown share reached the interface (Van Elshocht et al., Journal of Vacuum Science and Technology B 27, 209, 2009). No measured shift was compared for Po.", "limits": "There is no silicon channel, gate metal or fixed charge, and the layer was put at the interface by hand. The potentials have no explicit long-range electrostatics. PET-MAD's energies favour large dipoles more than r²SCAN's do, so it probably exaggerates differences between layers. The slab's free faces can set its gap. The melt's height is fixed by an assumed volume for each oxide, which the added thickness mostly repeats.", "note": "This is one small glass. Its step scatters from glass to glass by 0.6 to 1.2 V, depending on the layer, so only the mean of many is a prediction. A state's shares are as our DFT code divides it among the atoms, and another division would give other shares.", "caution": "Some of these results are doubtful; see the notes after them.", "zero_of_the_shifts": "The blank only adds HfO₂ to HfO₂, which should shift nothing, yet its vacuum step lies 0.26 ± 0.05 V from that of the stack with no layer, for an unknown cause. So the zero of these shifts is unsure by about that much, and those from the blank were mostly more negative than the measured ones.", "threshold_shift_of_all_cells_V": {"mean": -0.681, "standard_error": 0.073, "cells": 126, "mean_from_the_stack_with_no_layer": -0.402}, "r2SCAN": {"vacuum_step_hafnia_less_silica_eV": -1.104, "slab_gap_eV": 3.421, "highest_filled_state_shares": {"O": 0.93, "Si": 0.02, "Hf": 0.01, "Dy": 0.01, "Po": 0.03}, "lowest_empty_state_shares": {"O": 0.49, "Si": 0.03, "Hf": 0.02, "Dy": 0.01, "Po": 0.45}, "threshold_shift_V": -0.592, "largest_force_left_eV_per_angstrom": 0.083, "dopants": {"Dy": {"effective_coordination_number": 5.53, "oxygen_bond_angstrom": 2.286, "share_of_its_oxygens_on_Si": 0.52, "share_of_its_oxygens_on_Hf": 0.38}, "Po": {"effective_coordination_number": 3.32, "oxygen_bond_angstrom": 2.07, "share_of_its_oxygens_on_Si": 0.33, "share_of_its_oxygens_on_Hf": 0.33}}, "Si_O_Si_bridges": 40, "oxygens_on_one_Si": 16, "O_O_bonds": 0}, "structure_from_the_learned_potentials": {"cell_angstrom": [10.5, 10.5, 29.0], "elements": "O O O O O Si Si O O O O O O O Si O O Si O O O Si Si Si Si O O Si O O O Si O Si O O O O O O O Si O O O Si O Si O O Si Si O O Si O Si O O Si Si O O O Si O Si O O Si O Si O O O O Hf Hf O Hf Hf O O O O O O O O Hf O O Hf Hf O Hf O Hf Hf O O O Hf O Hf Hf O Hf O Hf O O O O Hf O Hf Hf O Hf O Hf O Hf O O O O O O O O O O O O O O O Hf Hf Hf O O O Dy O Po O Dy O Dy O O Po O O Po O Dy O O Po O O O", "tags": "0001000011000001111000010111010011111001001001101011111011010011100111102112122122111112222121222111112112221121221212221112111222121122212121121111111111111111111111", "positions_angstrom": [[8.595, 2.858, 5.007], [7.49, 2.323, 7.317], [4.572, 2.184, 7.602], [5.797, 5.73, 10.77], [8.938, 7.068, 8.258], [7.246, 3.088, 5.908], [4.482, 1.883, 6.012], [7.182, 4.684, 6.191], [7.162, 3.183, 16.864], [2.92, 1.955, 9.722], [0.291, 10.341, 7.672], [3.583, 8.041, 5.555], [9.866, 8.601, 5.965], [5.073, 6.066, 6.119], [10.054, 2.414, 5.609], [2.507, 8.289, 12.98], [2.289, 8.355, 10.26], [4.089, 2.883, 9.05], [3.574, 4.47, 9.29], [5.875, 2.416, 5.328], [7.478, 7.368, 6.157], [3.532, 6.531, 6.159], [8.811, 2.454, 8.239], [5.584, 7.362, 10.661], [6.568, 6.095, 6.694], [8.723, 3.615, 9.372], [4.27, 10.141, 10.061], [2.905, 4.538, 12.36], [2.935, 6.519, 7.68], [5.437, 3.056, 10.003], [10.207, 0.818, 5.271], [3.209, 9.513, 6.143], [2.797, 6.018, 11.684], [10.157, 10.448, 11.451], [0.511, 1.355, 10.981], [2.516, 4.578, 13.926], [8.919, 1.129, 9.132], [2.65, 5.409, 5.345], [6.499, 6.269, 8.315], [4.493, 4.045, 12.307], [4.184, 0.282, 5.767], [2.167, 3.931, 5.886], [0.977, 5.588, 9.449], [8.343, 9.506, 7.784], [10.048, 2.59, 7.219], [7.779, 6.718, 9.311], [8.511, 4.388, 15.142], [9.527, 10.202, 8.681], [0.445, 7.07, 11.547], [0.786, 3.398, 5.183], [5.666, 4.183, 11.175], [2.111, 1.849, 11.144], [9.954, 9.555, 10.091], [4.555, 7.649, 9.455], [2.029, 7.523, 11.658], [2.064, 4.099, 7.521], [3.541, 8.938, 9.325], [2.046, 3.395, 11.626], [1.741, 9.798, 5.547], [10.382, 5.846, 10.67], [8.673, 8.107, 6.989], [3.147, 9.31, 7.745], [0.332, 9.769, 12.67], [8.782, 5.984, 10.366], [7.806, 0.612, 13.335], [3.262, 2.797, 5.482], [2.335, 5.307, 8.592], [7.08, 7.872, 10.192], [6.319, 1.081, 12.945], [8.182, 4.534, 16.696], [7.856, 9.751, 14.197], [0.245, 10.005, 6.081], [3.94, 2.751, 23.926], [10.106, 2.811, 20.251], [9.42, 4.432, 17.766], [1.498, 2.75, 23.987], [6.425, 6.044, 18.823], [2.648, 4.5, 23.561], [9.148, 7.999, 21.972], [9.444, 1.008, 19.659], [0.059, 6.249, 22.462], [9.189, 9.755, 23.923], [5.067, 6.248, 20.379], [0.075, 6.199, 20.274], [2.634, 2.705, 19.544], [5.631, 7.988, 18.54], [4.964, 4.428, 18.384], [9.188, 2.754, 23.925], [6.747, 2.752, 23.98], [2.647, 1.0, 23.56], [6.428, 1.002, 22.162], [10.363, 10.499, 15.387], [7.894, 4.501, 23.554], [3.123, 4.6, 19.003], [1.498, 9.748, 23.985], [0.061, 2.751, 22.456], [9.15, 1.008, 21.969], [3.098, 3.57, 15.573], [3.69, 1.088, 19.864], [7.221, 5.794, 17.049], [8.319, 9.193, 18.614], [2.827, 6.787, 18.907], [2.647, 7.998, 23.562], [7.482, 1.181, 19.246], [2.218, 8.371, 17.53], [5.309, 6.252, 22.452], [6.424, 4.502, 22.163], [7.894, 8.001, 23.554], [5.186, 9.833, 20.344], [4.625, 0.245, 15.999], [3.9, 1.002, 21.975], [8.186, 6.588, 19.586], [6.748, 6.252, 23.978], [3.941, 9.754, 23.932], [9.711, 7.981, 19.59], [3.899, 8.006, 21.976], [4.104, 8.006, 19.928], [7.897, 1.002, 23.552], [1.176, 1.001, 22.171], [0.063, 9.749, 22.456], [10.356, 9.797, 20.322], [9.282, 4.666, 19.768], [2.802, 10.018, 16.511], [5.31, 2.751, 22.454], [6.384, 5.69, 13.77], [2.38, 4.272, 17.263], [7.325, 4.178, 19.524], [1.174, 4.502, 22.175], [1.5, 6.249, 23.993], [3.943, 6.252, 23.929], [1.648, 2.056, 15.206], [6.748, 9.752, 23.98], [0.248, 8.172, 17.848], [8.778, 7.412, 15.261], [9.145, 4.508, 21.97], [3.896, 4.506, 21.972], [9.189, 6.251, 23.934], [5.155, 2.441, 20.35], [1.176, 7.996, 22.174], [6.215, 2.749, 18.637], [5.309, 9.753, 22.457], [6.456, 9.913, 18.656], [6.495, 10.119, 16.682], [6.425, 8.003, 22.164], [10.249, 4.555, 11.695], [1.886, 10.162, 14.084], [2.884, 9.508, 19.18], [7.507, 7.45, 13.714], [8.648, 0.465, 11.892], [8.742, 9.243, 16.264], [3.175, 7.304, 16.14], [4.726, 10.282, 12.148], [10.038, 1.129, 17.807], [4.132, 10.142, 14.25], [10.187, 1.953, 15.853], [8.461, 1.907, 14.108], [5.933, 7.929, 15.01], [4.362, 6.684, 14.524], [7.064, 3.76, 11.969], [6.565, 3.575, 14.474], [4.917, 1.006, 18.206], [2.758, 0.909, 12.272], [8.945, 3.044, 11.362], [4.703, 4.835, 15.456], [4.584, 2.193, 15.558], [5.327, 8.079, 12.077]]}, "structure_after_r2SCAN": {"cell_angstrom": [10.5, 10.5, 29.0], "elements": "O O O O O Si Si O O O O O O O Si O O Si O O O Si Si Si Si O O Si O O O Si O Si O O O O O O O Si O O O Si O Si O O Si Si O O Si O Si O O Si Si O O O Si O Si O O Si O Si O O O O Hf Hf O Hf Hf O O O O O O O O Hf O O Hf Hf O Hf O Hf Hf O O O Hf O Hf Hf O Hf O Hf O O O O Hf O Hf Hf O Hf O Hf O Hf O O O O O O O O O O O O O O O Hf Hf Hf O O O Dy O Po O Dy O Dy O O Po O O Po O Dy O O Po O O O", "tags": "0001000011000001111000010111010011111001001001101011111011010011100111102112122122111112222121222111112112221121221212221112111222121122212121121111111111111111111111", "positions_angstrom": [[8.595, 2.858, 5.007], [7.49, 2.323, 7.317], [4.572, 2.184, 7.602], [5.835, 5.793, 10.754], [8.938, 7.068, 8.258], [7.246, 3.088, 5.908], [4.482, 1.883, 6.012], [7.182, 4.684, 6.191], [7.372, 3.257, 16.644], [2.953, 1.997, 9.704], [0.291, 10.341, 7.672], [3.583, 8.041, 5.555], [9.866, 8.601, 5.965], [5.073, 6.066, 6.119], [10.054, 2.414, 5.609], [2.563, 8.222, 13.003], [2.333, 8.414, 10.276], [4.12, 2.915, 9.031], [3.594, 4.491, 9.277], [5.875, 2.416, 5.328], [7.478, 7.368, 6.157], [3.532, 6.531, 6.159], [8.811, 2.454, 8.239], [5.615, 7.427, 10.642], [6.568, 6.095, 6.694], [8.737, 3.615, 9.36], [4.337, 10.192, 9.985], [2.967, 4.604, 12.351], [2.935, 6.519, 7.68], [5.471, 3.102, 9.983], [10.207, 0.818, 5.271], [3.209, 9.513, 6.143], [2.842, 6.046, 11.602], [10.284, 10.457, 11.389], [0.595, 1.388, 10.95], [2.597, 4.745, 13.908], [8.928, 1.128, 9.134], [2.65, 5.409, 5.345], [6.499, 6.269, 8.315], [4.563, 4.118, 12.294], [4.184, 0.282, 5.767], [2.167, 3.931, 5.886], [0.978, 5.592, 9.442], [8.343, 9.506, 7.784], [10.048, 2.59, 7.219], [7.783, 6.718, 9.31], [8.685, 4.53, 14.929], [9.527, 10.202, 8.681], [0.475, 7.077, 11.539], [0.786, 3.398, 5.183], [5.719, 4.242, 11.141], [2.178, 1.89, 11.131], [10.023, 9.546, 10.058], [4.579, 7.685, 9.437], [2.057, 7.541, 11.643], [2.064, 4.099, 7.521], [3.574, 8.976, 9.313], [2.117, 3.417, 11.673], [1.741, 9.798, 5.547], [10.395, 5.849, 10.674], [8.673, 8.107, 6.989], [3.147, 9.31, 7.745], [0.497, 9.749, 12.566], [8.791, 5.992, 10.374], [7.994, 0.737, 13.269], [3.262, 2.797, 5.482], [2.335, 5.307, 8.592], [7.113, 7.913, 10.16], [6.504, 1.195, 12.87], [8.371, 4.629, 16.485], [8.073, 9.941, 14.195], [0.245, 10.005, 6.081], [4.082, 2.852, 23.693], [10.245, 2.887, 20.007], [9.616, 4.518, 17.539], [1.64, 2.851, 23.754], [6.594, 6.143, 18.604], [2.79, 4.6, 23.328], [9.29, 8.1, 21.739], [9.557, 1.079, 19.467], [0.201, 6.35, 22.229], [9.33, 9.855, 23.69], [5.126, 6.297, 20.113], [0.243, 6.298, 20.048], [2.804, 2.853, 19.401], [5.824, 8.097, 18.359], [5.156, 4.527, 18.168], [9.33, 2.854, 23.692], [6.888, 2.852, 23.746], [2.788, 1.1, 23.327], [6.569, 1.103, 21.928], [10.618, 10.67, 15.193], [8.036, 4.602, 23.321], [3.394, 4.764, 18.994], [1.64, 9.848, 23.752], [0.203, 2.852, 22.223], [9.292, 1.108, 21.736], [3.266, 3.77, 15.552], [3.827, 1.217, 19.653], [7.36, 5.845, 16.844], [8.481, 9.356, 18.513], [2.962, 6.961, 18.698], [2.789, 8.099, 23.329], [7.612, 1.305, 19.075], [2.345, 8.509, 17.348], [5.451, 6.352, 22.219], [6.565, 4.603, 21.93], [8.036, 8.101, 23.321], [5.328, 9.958, 20.126], [4.808, 0.408, 15.834], [4.042, 1.103, 21.742], [8.356, 6.686, 19.356], [6.889, 6.353, 23.745], [4.082, 9.855, 23.699], [9.869, 8.083, 19.41], [4.04, 8.106, 21.742], [4.267, 8.138, 19.704], [8.039, 1.103, 23.319], [1.318, 1.101, 21.938], [0.204, 9.85, 22.223], [10.537, 9.9, 20.11], [9.456, 4.755, 19.542], [2.99, 10.16, 16.347], [5.452, 2.852, 22.22], [6.588, 5.86, 13.63], [2.603, 4.485, 17.248], [7.505, 4.284, 19.306], [1.316, 4.603, 21.942], [1.642, 6.35, 23.76], [4.085, 6.352, 23.696], [1.842, 2.264, 15.217], [6.89, 9.853, 23.747], [0.365, 8.357, 17.637], [8.895, 7.567, 15.296], [9.287, 4.608, 21.737], [4.038, 4.606, 21.739], [9.33, 6.351, 23.701], [5.311, 2.57, 20.128], [1.317, 8.096, 21.94], [6.381, 2.862, 18.421], [5.451, 9.853, 22.224], [6.609, 10.042, 18.467], [6.678, 10.279, 16.522], [6.567, 8.103, 21.93], [10.282, 4.547, 11.674], [2.073, 10.172, 13.982], [3.04, 9.644, 18.98], [7.644, 7.602, 13.761], [8.784, 0.486, 11.821], [9.026, 9.468, 16.209], [3.244, 7.471, 15.899], [4.914, 10.425, 12.039], [10.082, 1.174, 17.561], [4.313, 10.211, 14.105], [10.378, 2.1, 15.697], [8.715, 2.089, 13.862], [6.016, 8.061, 14.96], [4.46, 6.852, 14.355], [7.121, 3.815, 11.906], [6.67, 3.774, 14.347], [5.062, 1.137, 17.998], [2.877, 0.934, 12.215], [8.979, 3.054, 11.344], [4.857, 5.023, 15.31], [4.746, 2.36, 15.414], [5.356, 8.197, 12.026]]}, "notes_on_the_results": {"known_limit": "Where our DFT code holds a lanthanide's 4f shell in the core, it uses pslibrary's PAW files with an added f projector. That projector was set by agreement with VASP, so a repeat in VASP isn't wholly independent. "}, "run_times": ["melt and quench of 2 cells with the learned potential PET-MAD, 64 runs (166 atoms): 2,064 to 7,037 s each on 4 vCPUs (AMD EPYC, Intel Xeon).", "r²SCAN relaxation in our DFT code, 128 runs (166 atoms): 518 to 2,985 s each on 16 vCPUs (AMD EPYC, Intel Xeon).", "HSE06 single point in our DFT code, 4 runs (166 atoms): 875 to 1,582 s each on 16 vCPUs (AMD EPYC, Intel Xeon)."]}